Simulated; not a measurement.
{"formula": "Pd2AuIn2", "space_group": "P4/mbm", "property": "orbital make-up of the electronic states", "method": {"name": "r²SCAN, with Löwdin's projections of the states", "program": "our DFT code", "known_error": "In our tests on 61 crystals, our DFT code and VASP agreed within 0.05 eV on a centre and 1 point on a share nine times in ten, but another choice of orbitals often changes a share by 10 to 60% of itself, and typically moves a centre by 0.1 eV, or by 0.3 for an early metal's d and 0.7 for a metal's p."}, "notes": ["Our DFT code projects the states on free atoms' orbitals, made orthogonal by Löwdin's method, and our own script averages over energy, so counts and shares are approximate.", "A shell's centre is the mean energy of the middle 80% of its filled states, over all its element's atoms, and its marks are the means around their 10% and 90% points. Its count includes its share of the bonds, so a formally empty shell has one too.", "Energies are from the Fermi level, and states are counted down to −12 eV, or −17 for In 5s and In 5p. A shell may have gaps between its marks, so its centre is a mean and needn't be a level. Weight in a distant band can pull a mark far out, and the centre too.", "Densities of states are of both spins, and are converged to about 5%, except beside narrow peaks and in dips. Those at the Fermi level are averaged over about 0.1 eV, so beside a steep edge they take in its tail.", "The rest of the states lies in shells that aren't named, such as most elements' outer s, or in no orbital, as between the atoms. Most metals' empty p shells aren't projected on, so their neighbours' counts and shares take in part of that weight.", "These states are calculated without spin–orbit coupling, which would split Au 5d and In 5p."], "caution": "The crystal's structure or ground state is in some doubt; see the notes after the results.", "structure": {"cell": {"a": 7.393, "c": 3.33}, "sites": [["Pd", "4g", 0.1387, 0.6387, 0], ["Au", "2a", 0, 0, 0], ["In", "4h", 0.3389, 0.8389, 0.5]], "relaxed_in": "r²SCAN", "starting_structure": "a calculated one from the Alexandria database"}, "values": {"filled_shells": {"Pd 4d": {"electrons_per_atom": 9.4, "centre_eV": -3.22, "lower_mark_eV": -5.0, "upper_mark_eV": -1.9}, "Au 5d": {"electrons_per_atom": 9.7, "centre_eV": -3.98, "lower_mark_eV": -5.1, "upper_mark_eV": -2.4}, "In 5s": {"electrons_per_atom": 1.1, "centre_eV": -6.14, "lower_mark_eV": -8.4, "upper_mark_eV": -1.7}, "In 5p": {"electrons_per_atom": 2.1, "centre_eV": -3.49, "lower_mark_eV": -7.0, "upper_mark_eV": -0.4}}, "states_at_the_fermi_level_per_eV_per_atom": 0.34, "mean_states_per_eV_per_atom_in_ranges_from_the_fermi_level": {"−1.5 to 0 eV": 0.41, "−0.3 to 0 eV": 0.43, "0 to 0.3 eV": 0.28, "0 to 1.5 eV": 0.2}, "shares_at_the_fermi_level_percent": {"In 5p": 50, "Pd 4d": 21, "In 5s": 9, "Au 5d": 6, "the rest": 14}, "states_at_the_fermi_level_per_eV_per_atom_of_its_element": {"Pd 4d": 0.18, "Au 5d": 0.1, "In 5s": 0.075, "In 5p": 0.42}}, "ground_state": {"method": "r²SCAN", "program": "our DFT code", "energy_above_hull_meV_per_atom": 39, "magnetic_order": "none"}, "notes_on_the_results": {"notes": ["Within 1.5 eV of the Fermi level the density of states, per eV and atom and averaged over about 0.1 eV, is highest (0.50) at −0.90 eV. Within 1.5 eV of the Fermi level it is lowest (0.16) at +1.35 eV.", "The remaining notes are on the crystal's structure and ground state.", "Another structure of this formula, one from Alexandria in space group Cmc2_1, lies 8 meV per atom below the crystal."]}, "run_times": {"this_property": ["Our DFT code, r²SCAN single point with density of states (10 atoms, 275 k-points, 1,620-point k-mesh for the density of states): 37 s on 16 vCPUs (Intel Xeon)."]}}